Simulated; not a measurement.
{"formula": "Ba5Ag2N", "space_group": "Fmmm", "property": "relaxed structure and formation energy", "method": {"name": "r²SCAN+rVV10", "program": "dft", "known_error": "On layered crystals in our tests, it missed measured formation enthalpies by 0.08 eV per atom and volumes by 1.9% on average. Its competing phases and elements may have used any of our builds. Put on one zero, their energies agreed within 0.13 meV per atom in nine of ten, but about one magnetic run in fifty ended in another state."}, "notes": ["A learned potential took the relaxation's first steps, and DFT finished it. No distortion of lower symmetry was looked for, except any that an order of spins or orbitals brings, so the crystal may be unstable against one.", "The hull is built from a list of measured and predicted phases of these elements, in the same method. Most of those were relaxed by a learned potential and then loosely by DFT, which in a few left the potential's cell as it was.", "In our tests the cohesive energies of 22 transition metals missed by 0.4 eV per atom on average, and a compound carries its elements' errors in proportion.", "The states at the Fermi level are averaged over about 0.1 eV.", "A label such as Ba1 counts that element's sites, in the structure's order.", "The formation energy is relative to bcc Ba, fcc Ag and N₂ molecules.", "Our list of phases has no other structure of this formula, so none was compared."], "caution": "Some of these results are doubtful; see the notes after them.", "structure": {"cell": {"a": 5.611, "b": 14.177, "c": 15.772}, "sites": [["Ba", "4a", 0, 0, 0], ["Ba", "16m", 0, 0.1329, 0.3775], ["Ag", "8i", 0, 0, 0.2086], ["N", "4b", 0, 0, 0.5]], "relaxed_in": "r²SCAN+rVV10", "before_relaxation": {"source": "a calculated one from the Alexandria database", "space_group": "Fmmm", "cell": {"a": 5.711, "b": 14.466, "c": 16.184}, "sites": [["Ba", "4a", 0, 0, 0], ["Ba", "16m", 0, 0.1317, 0.3771], ["Ag", "8i", 0, 0, 0.2073], ["N", "4b", 0, 0, 0.5]]}}, "values": {"formation_energy_eV_per_atom": -0.307, "energy_above_hull_meV_per_atom": 54, "cohesive_energy_eV_per_atom": 3.09, "band_gap_eV": 0.0, "states_at_fermi_level_per_eV_per_atom": 0.71, "unenhanced_sommerfeld_coefficient_mJ_per_K2_per_mol_of_atoms": 1.67, "density_g_per_cm3": 4.85, "volume_Å3_per_atom": 39.21, "magnetic_order": "ferromagnetic", "kind_of_order_is_decided_in_this_method": false, "net_moment_μB_per_formula_unit": 0.66, "dimensions_of_bonding": 2, "is_polar": false, "nearest_neighbours_Å": {"Ba–N": 2.7, "Ag–Ag": 3.09}, "neighbours": {"Ba1": "2 N at 2.81 Å (180° apart) and 2 Ag at 3.29 Å", "Ba2": "1 N at 2.70 Å and 3 Ag (1 at 3.26 and 2 at 3.64 Å)", "Ag": "2 Ag at 3.09 Å and 7 Ba (2 at 3.26, 1 at 3.29 and 4 at 3.64 Å)", "N": "6 Ba (4 at 2.70 and 2 at 2.81 Å) [NBa₆ octahedron]"}, "shortest_distances_of_other_pairs_Å": {"Ba–Ba": 3.77}, "lowest_mixture_of_other_formulas": [{"formula": "BaAg", "space_group": "Pnma", "share_of_atoms": 0.5, "formation_energy_eV_per_atom": -0.242, "structure_is_from": "the Materials Project"}, {"formula": "Ba3N", "space_group": "P6_3/mcm", "share_of_atoms": 0.5, "formation_energy_eV_per_atom": -0.48, "structure_is_from": "the Materials Project"}], "energy_above_that_mixture_meV_per_atom": 54}, "notes_on_the_results": {"notes": ["The strongest bonds, judged by their lengths, form layers, and the shortest contact between those is Ba–Ba at 4.35 Å.", "The magnetic order is undecided, since no order with opposed spins was tried. DFT often gives a metal weak moments that the real one lacks, so this one's may not be real.", "The Ba–Ba contact of 4.35 Å isn't counted as a bond, but is at most 5% longer than the bonds in Ba metal, so the crystal's bonding may well be three-dimensional after all."]}, "run_times": {"relaxation_and_ground_state": ["The learned potential PET-MAD, first guess at the structure, which DFT may not use (8 atoms): 12 s on 4 vCPUs (AMD EPYC).", "r²SCAN+rVV10 single point, 2 runs (8 atoms): 11 s (160 k-points, light settings) and 31 s (32 k-points, spin-polarised) on 4 vCPUs (AMD EPYC).", "r²SCAN+rVV10 single point, 2 runs (8 atoms, 160 k-points, spin-polarised, light settings): 13 s each on 16 vCPUs (AMD EPYC).", "r²SCAN+rVV10 relaxation, 3 runs (8 atoms): from 26 s (320 k-points, 6 steps) to 62 s (320 k-points, spin-polarised, 5 steps) on 16 vCPUs (AMD EPYC), summing to 2.3 min.", "r²SCAN+rVV10 single point with band energies (8 atoms, 320 k-points, bands at 136 k-points, spin-polarised): 47 s on 16 vCPUs (AMD EPYC).", "Together these used 60 vCPU-minutes."]}}